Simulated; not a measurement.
{"property": "core-level binding energies and their shifts (XPS)", "surface": "Si(100)-(2×1), with one H on each dimer atom", "species": "What this step leaves on the surface.", "step": "Ligand exchange on a hydrogen-ended face, on Si(100)-(2×1), with one H on each dimer atom: Cu(dmap)₂ binds at Si–H and loses dmap as Hdmap", "equation": "Si–H* + Cu(dmap)₂ → Si–Cu(dmap)* + Hdmap", "notation": "A star marks what is bound to the surface. dmap is 1-dimethylamino-2-propoxo.", "molecules": ["Cu(dmap)₂, bis(1-dimethylamino-2-propoxo)copper", "Hdmap, 1-dimethylamino-2-propanol"], "structure_from": "r²SCAN+rVV10 in our DFT code relaxed it, after a search with a learned potential. In that functional the step's energy is +0.07 eV, where a negative one is downhill. That doesn't show that the step occurs, and the product may have lower forms.", "series": ["Core levels after a step on several surfaces: Cu(dmap)₂ binds at X–H and loses dmap as Hdmap, changing the surface", "Core levels after a step on Si(100)-(2×1), with one H on each dimer atom: CuL₂ binds at Si–H and loses L as HL, changing the ligand L"], "slab": "The slab was cut from the bulk crystal, with 7 atomic layers and an H-capped back. The lowest 2 layers and their H are held. Here its cell has 56 Si, 35 H, Cu, O, 5 C and N in all, on 1.18 nm², which makes 0.85 of the added species per nm². This is the flat monohydride, whereas a wafer that was last cleaned in HF is rougher and richer in H.", "definition": "A binding energy is the energy that takes one electron out of that atom's core shell, with the other electrons relaxed and the nuclei held, as in the main line of an X-ray photoelectron spectrum (XPS). It counts from the clean face's vacuum level, with the substrate's own lines held where they are on the clean face, as spectra are aligned in practice. A measured spectrum counts from the sample's Fermi level, and so lies several eV lower, so it's the distances between the lines here, the substrate's included, that compare with one. A shift is this line less the other, so that a positive one is a higher binding energy. Its initial-state part is the change in the depth of the shell's Kohn–Sham level without a hole, and its final-state part is the rest, which is negative where the hole is better screened. Satellites, multiplets and vibrations are left out.", "method": "Plane-wave PAW DFT in VASP 6.6.1, in r²SCAN, HSE06 and PBEsol, all on that one structure, with a cutoff of 450 eV, real-space projectors, Gaussian smearing of 0.05 eV, a shifted 2×2 mesh, and the Coulomb kernel cut off across the vacuum. The PAW files are Si_GW, H, Cu, O, C and N_GW. Each energy is the difference of two self-consistent total energies, with and without the hole (ΔSCF). The hole is spherical and has no spin, and the rest of the core is frozen. The runs are spin-polarised, with the total moment held at 1 μB. The electron leaves the slab. Our own classical correction turns the thin slab, with a hole in every cell, into a thick solid with one hole. It treats the hole as a charge in a layered dielectric (after Komsa and Pasquarello, Phys. Rev. Lett. 110, 095505, 2013), whose permittivity is the slab's own answer to a field in r²SCAN. With a hole the bands' fillings are held, with few or no empty bands, so VASP's warnings of too few bands and of their order are expected. The energy is minimised until a step gains under 3 meV, or for at most 21 steps (twice, if those still gain over 30), in PBEsol from the ground state's orbitals, and then in each other functional from the last one's. That aims at the state which grows out of the ground state, though where the hole pulls an empty level down, electrons can drift into it. HSE06 took one point of that mesh, plus r²SCAN's change from there to the whole mesh. Charges are Bader's, from critic2, and count the hole's own. They're only a rough guide to a shift, since a hole makes its atom's basin swell, and the border between two atoms of one element moves easily. So a species' gain of Bader electrons overstates what the hole draws from the slab, most of all where its atom is bonded to the surface. A bond here is a distance within about 0.4 Å of the sum of two covalent radii.", "scale": "The calculation gives only differences, so each functional is made to match one measured line of each element, which no shift depends on: Cu 2p3/2 at 932.7 eV from the Fermi level in copper (as given by the X-Ray Data Booklet), with HSE06 made to match r²SCAN on Cu(hfac)(vtms) gas instead; O 1s at 539.9 eV in H2O gas (as given by Ozaki et al., 2016); N 1s at 405.52 eV in NH3 gas (as given by Jana and Herbert, 2023); C 1s at 290.84 eV in CH4 gas (as given by Wang and Chong, 2025); Si 2p3/2 at 107.1 eV in SiH4 gas (our estimate from the 107.3 eV that Ozaki et al., 2016 give for Si 2p, which we take for the doublet's centre). ", "known_errors": "Our lab check was on bare and ended faces of Si, Ge, diamond and SiC, small organic molecules on Si and Ge, and bare III–V faces. r²SCAN missed 31 measured shifts between two lines of one element in one sample by 0.12 eV on average, or 25% of their mean size (HSE06 by 0.12 eV and PBEsol by 0.14 eV), and by 0.6 at most, and had the right sign in 24 of the 25 of 0.2 eV or more. It missed 6 distances between lines of unlike elements by 0.17 eV on average, or 0.06% (HSE06 by 0.16 eV and PBEsol by 0.24 eV), and by 0.3 at most. In a change of those from one species or surface to another it missed by 0.23 eV, or 25% of the changes' mean size. That met our own marks. It had no case like this one, with such a species on this sort of substrate, so these values' errors may be larger. A transition metal's own line in a compound is less sure: r²SCAN missed 6 measured shifts of Ti, Cr, Fe and Co between gases by 0.45 eV on average, or 18% (HSE06 by 0.30 eV). The scale of Cu is set in a metallic crystal, and carries over to other materials less well. On such scales r²SCAN's binding energies of gases were off from measurements by -0.1 to +0.1 eV for Sn, -1.2 to -0.3 eV for Ti, -1.1 to -0.3 eV for Cr, +0.3 to +0.4 eV for Fe and +0.2 to +0.9 eV for Co (at most 0.3%), and no other element was tested. A distance between such a line and another element's has that error too, and shifts between like compounds should be surer. On the molecules by which we chose the PAW files, r²SCAN's shifts differed on average from those of all-electron PySCF, whose whole core relaxes, by 0.09 eV for Cu (16%; 3 molecules; 0.10 eV in the final-state part alone), 0.03 eV for O (2%; 8 molecules; 0.05 eV in the final-state part alone), 0.04 eV for N (1%; 8 molecules; 0.02 eV in the final-state part alone), 0.05 eV for C (1%; 10 molecules; 0.03 eV in the final-state part alone) and 0.18 eV for Si (7%; 6 molecules; 0.11 eV in the final-state part alone). In tests on a few insulators and semiconductors, a line moved by 0.03 eV on average and 0.16 at most with the holes twice as far apart, at the same coverage (21 holes, in PBEsol); by 0.03 eV on average and 0.10 at most with a thicker slab (9 holes, in PBEsol); by 0.01 eV on average and 0.08 at most with a finer k-mesh (15 holes, in PBEsol); by 0.03 eV on average and 0.13 at most with a cutoff of 600 eV and exact projectors (9 holes, in r²SCAN). No shift of a surface species from a free molecule was checked against measurements, and such a one also has the error of the face's vacuum level. The lines are for this coverage, and include the field of the species in the other cells. In three PBEsol tests outside metals, a quarter of the coverage moved a line by 0.14 to 0.37 eV, or 14 to 27% of the species' change to the vacuum level. A line also depends on its structure: bonds 0.02 Å shorter moved one molecule's Hf 4f by 0.22 eV.", "substrate": {"about": "Its own lines are of a hole on one atom near the clean slab's middle, which is only 4 Å under its outermost atoms, moved by their initial-state shifts to the mean of that element's atoms there.", "binding_energy_eV": {"Si 2p3/2": {"r²SCAN": 103.85, "HSE06": 103.91, "PBEsol": 103.99}}, "standard_deviation_of_those_atoms'_levels_in_r²SCAN_eV": {"Si": 0.17}, "electronic_permittivity_in_the_slab's_middle_in_r²SCAN": 11.7, "change_of_the_vacuum_level_from_the_clean_face's_in_r²SCAN_eV": -0.71}, "lines": [{"line": "Cu 2p3/2", "atom": "Cu1", "which_is": "Cu in C5H12CuNO, bonded to O and N, and to 2 Si of the surface", "atoms_like_it_with_itself": 1, "bond_lengths_ang": {"O": [1.87], "N": [2.06], "surface Si": [2.2, 2.41]}, "height_over_the_clean_face's_outermost_heavy_atom_ang": 1.1, "binding_energy_eV": {"r²SCAN": 937.58, "HSE06": 937.53, "PBEsol": 937.53}, "shifts": [{"from": "free Cu(hfac)(vtms)'s Cu bonded to 2 O and 2 C", "eV": {"r²SCAN": -2.1, "HSE06": -2.15, "PBEsol": -2.18}, "initial-state_part_in_r²SCAN_eV": 0.29, "final-state_part_in_r²SCAN_eV": -2.39}], "in_r²SCAN": {"bader_charge_without_and_with_the_hole_e": [0.35, 0.86], "species'_gain_of_bader_electrons_with_the_hole": 0.42, "moment_without_and_with_the_hole_muB": [0.17, 0.04], "correction_for_the_hole's_images_already_included_eV": 2.53}}, {"line": "O 1s", "atom": "O2", "which_is": "O in C5H12CuNO, bonded to C and Cu", "atoms_like_it_with_itself": 1, "bond_lengths_ang": {"C": [1.39], "Cu": [1.87]}, "height_over_the_clean_face's_outermost_heavy_atom_ang": 1.6, "binding_energy_eV": {"r²SCAN": 534.22, "HSE06": 534.02, "PBEsol": 534.41}, "shifts": [{"from": "free H2O's O bonded to 2 H", "eV": {"r²SCAN": -5.68, "HSE06": -5.88, "PBEsol": -5.49}, "initial-state_part_in_r²SCAN_eV": -1.39, "final-state_part_in_r²SCAN_eV": -4.29}], "in_r²SCAN": {"bader_charge_without_and_with_the_hole_e": [-1.16, -0.7], "species'_gain_of_bader_electrons_with_the_hole": 0.32, "correction_for_the_hole's_images_already_included_eV": 2.85}}, {"line": "N 1s", "atom": "N3", "which_is": "N in C5H12CuNO, bonded to 3 C and Cu", "atoms_like_it_with_itself": 1, "bond_lengths_ang": {"C": [1.47, 1.47, 1.48], "Cu": [2.06]}, "height_over_the_clean_face's_outermost_heavy_atom_ang": 3.0, "binding_energy_eV": {"r²SCAN": 404.68, "HSE06": 404.67, "PBEsol": 404.82}, "shifts": [{"from": "free NH3's N bonded to 3 H", "eV": {"r²SCAN": -0.84, "HSE06": -0.85, "PBEsol": -0.7}, "initial-state_part_in_r²SCAN_eV": 2.6, "final-state_part_in_r²SCAN_eV": -3.44}], "in_r²SCAN": {"bader_charge_without_and_with_the_hole_e": [-1.11, -1.14], "species'_gain_of_bader_electrons_with_the_hole": 0.32, "correction_for_the_hole's_images_already_included_eV": 3.02}}, {"line": "C 1s", "atom": "C4", "which_is": "C in C5H12CuNO, bonded to H, O and 2 C", "atoms_like_it_with_itself": 1, "bond_lengths_ang": {"H": [1.11], "O": [1.39], "C": [1.53, 1.53]}, "height_over_the_clean_face's_outermost_heavy_atom_ang": 3.0, "binding_energy_eV": {"r²SCAN": 290.39, "HSE06": 290.35, "PBEsol": 290.46}, "shifts": [{"from": "free CH4's C bonded to 4 H", "eV": {"r²SCAN": -0.45, "HSE06": -0.49, "PBEsol": -0.38}, "initial-state_part_in_r²SCAN_eV": 2.05, "final-state_part_in_r²SCAN_eV": -2.5}], "in_r²SCAN": {"bader_charge_without_and_with_the_hole_e": [0.64, -0.5], "species'_gain_of_bader_electrons_with_the_hole": 0.25, "correction_for_the_hole's_images_already_included_eV": 3.04}}, {"line": "C 1s", "atom": "C5", "which_is": "C in C5H12CuNO, bonded to 3 H and N", "atoms_like_it_with_itself": 2, "bond_lengths_ang": {"H": [1.09, 1.09, 1.1], "N": [1.47]}, "height_over_the_clean_face's_outermost_heavy_atom_ang": 3.0, "binding_energy_eV": {"r²SCAN": 290.64, "HSE06": 290.62, "PBEsol": 290.58}, "shifts": [{"from": "free CH4's C bonded to 4 H", "eV": {"r²SCAN": -0.2, "HSE06": -0.22, "PBEsol": -0.26}, "initial-state_part_in_r²SCAN_eV": 2.01, "final-state_part_in_r²SCAN_eV": -2.21}], "in_r²SCAN": {"bader_charge_without_and_with_the_hole_e": [0.3, -0.79], "species'_gain_of_bader_electrons_with_the_hole": 0.23, "range_of_the_like_atoms'_initial-state_shifts_from_this_one_eV": [0.0, 0.1], "correction_for_the_hole's_images_already_included_eV": 3.04}}, {"line": "C 1s", "atom": "C6", "which_is": "C in C5H12CuNO, bonded to 2 H, N and C", "atoms_like_it_with_itself": 1, "bond_lengths_ang": {"H": [1.09, 1.1], "N": [1.48], "C": [1.53]}, "height_over_the_clean_face's_outermost_heavy_atom_ang": 3.7, "binding_energy_eV": {"r²SCAN": 290.35, "HSE06": 290.32, "PBEsol": 290.37}, "shifts": [{"from": "free CH4's C bonded to 4 H", "eV": {"r²SCAN": -0.49, "HSE06": -0.52, "PBEsol": -0.47}, "initial-state_part_in_r²SCAN_eV": 1.94, "final-state_part_in_r²SCAN_eV": -2.43}], "in_r²SCAN": {"bader_charge_without_and_with_the_hole_e": [0.32, -0.76], "species'_gain_of_bader_electrons_with_the_hole": 0.26, "correction_for_the_hole's_images_already_included_eV": 3.13}}, {"line": "C 1s", "atom": "C7", "which_is": "C in C5H12CuNO, bonded to 3 H and C", "atoms_like_it_with_itself": 1, "bond_lengths_ang": {"H": [1.09, 1.09, 1.09], "C": [1.53]}, "height_over_the_clean_face's_outermost_heavy_atom_ang": 3.6, "binding_energy_eV": {"r²SCAN": 289.2, "HSE06": 289.14, "PBEsol": 289.23}, "shifts": [{"from": "free CH4's C bonded to 4 H", "eV": {"r²SCAN": -1.64, "HSE06": -1.7, "PBEsol": -1.61}, "initial-state_part_in_r²SCAN_eV": 0.44, "final-state_part_in_r²SCAN_eV": -2.08}], "in_r²SCAN": {"bader_charge_without_and_with_the_hole_e": [-0.03, -1.13], "species'_gain_of_bader_electrons_with_the_hole": 0.2, "correction_for_the_hole's_images_already_included_eV": 3.17}}, {"line": "Si 2p3/2", "atom": "Si8", "which_is": "surface Si bonded to 4 Si, and to Cu of the species", "atoms_like_it_with_itself": 1, "bond_lengths_ang": {"Si": [2.37, 2.38, 2.39, 2.43], "species Cu": [2.41]}, "height_over_the_clean_face's_outermost_heavy_atom_ang": -1.1, "binding_energy_eV": {"r²SCAN": 104.05, "HSE06": 104.13, "PBEsol": 104.18}, "shifts": [{"from": "the substrate's own line", "eV": {"r²SCAN": 0.2, "HSE06": 0.22, "PBEsol": 0.18}, "initial-state_part_in_r²SCAN_eV": 0.19, "final-state_part_in_r²SCAN_eV": 0.01}], "in_r²SCAN": {"bader_charge_without_and_with_the_hole_e": [-0.01, -1.32], "correction_for_the_hole's_images_already_included_eV": 2.48}}, {"line": "Si 2p3/2", "atom": "Si9", "which_is": "surface Si bonded to 3 Si, and to Cu of the species", "atoms_like_it_with_itself": 1, "bond_lengths_ang": {"Si": [2.32, 2.37, 2.43], "species Cu": [2.2]}, "height_over_the_clean_face's_outermost_heavy_atom_ang": -0.1, "binding_energy_eV": {"r²SCAN": 103.65, "HSE06": 103.74, "PBEsol": 103.81}, "shifts": [{"from": "the substrate's own line", "eV": {"r²SCAN": -0.2, "HSE06": -0.17, "PBEsol": -0.19}, "initial-state_part_in_r²SCAN_eV": -0.1, "final-state_part_in_r²SCAN_eV": -0.1}], "in_r²SCAN": {"bader_charge_without_and_with_the_hole_e": [0.01, -1.14], "moment_without_and_with_the_hole_muB": [0.14, 0.1], "correction_for_the_hole's_images_already_included_eV": 2.52}}], "agreement_of_the_functionals": {"shifts_whose_sign_they_agree_on": 9, "shifts_whose_sign_they_disagree_on": 0, "their_mean_span": "0.11 eV, or 8% of the shifts' mean size"}, "clean_face's_top_atoms'_binding_energies_in_r²SCAN_eV": ["Si bonded to H and 3 Si, 0.0 Å deep: 104.12", "Si bonded to 4 Si, 1.2 Å deep: 103.87"], "structure": {"about": "In Å, with z along the outward normal. The atoms with lines are numbered, and the rest of the species and the slab's nearest atoms follow.", "cell_ang": [[10.872, 0.0, 0.0], [0.0, 10.872, 0.0], [0.0, 0.0, 24.0]], "atoms": ["Cu1 0.00 0.00 0.00", "O2 -1.78 0.16 0.56", "N3 0.59 0.55 1.90", "C4 -1.90 0.46 1.92", "C5 0.74 2.01 1.93", "C6 -0.60 0.11 2.66", "C7 -3.03 -0.32 2.57", "Si8 -0.15 -0.98 -2.20", "Si9 1.86 -0.09 -1.16", "C 1.80 -0.09 2.42", "H -2.10 1.54 2.05", "H -2.89 -1.39 2.39", "H -3.07 -0.14 3.65", "H -3.99 -0.04 2.14", "H -0.54 -0.98 2.75", "H -0.58 0.54 3.68", "H 0.90 2.36 2.96", "H -0.15 2.48 1.52", "H 1.60 2.29 1.32", "H 1.71 -1.17 2.34", "H 2.66 0.23 1.83", "H 1.96 0.18 3.47", "H -4.47 0.60 0.33", "H -1.68 3.32 0.34", "Si 2.66 1.72 -2.36", "Si -1.02 -2.86 -1.05", "Si 3.48 -1.82 -1.10", "Si -1.53 0.43 -3.52", "Si 1.20 -2.25 -3.72", "H 4.02 3.02 0.28", "H -1.41 -2.59 0.36", "H 3.87 -2.17 0.30", "Si 3.95 0.43 -3.82", "Si -2.03 3.66 -1.07", "Si -4.76 0.95 -1.08", "Si -2.95 1.86 -2.27"]}, "run_times": ["the ground state of a slab in VASP, in PBEsol and then r²SCAN, with its answer to a field (99 atoms): 922 s on 16 vCPUs (Intel Xeon).", "the ground state of a slab in VASP, in PBEsol and then r²SCAN and then HSE06 (99 atoms): 1,280 s on 16 vCPUs (AMD EPYC).", "a core hole of a slab in VASP, in PBEsol and then r²SCAN, 9 runs (99 atoms): 439 to 1,206 s each on 16 vCPUs (AMD EPYC, Intel Xeon).", "a core hole of a slab in VASP, in PBEsol and then r²SCAN and then HSE06, 9 runs (99 atoms): 661 to 1,096 s each on 16 vCPUs (AMD EPYC, Intel Xeon)."]}